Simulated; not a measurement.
{"formula": "Mg2Au4Al3", "space_group": "Cmce", "property": "Bader charges", "method": {"name": "r²SCAN, with Bader's analysis of the density", "program": "our DFT code", "known_error": "In our tests on over 100 crystals, our DFT code's and VASP's mean charges of an element differed by 0.01 e in the median, and by about 0.3 e at most, in perchlorates, where our DFT code's match a calculation with all the electrons."}, "notes": ["Sites are numbered by element in the order of the structure's list, and are given only where an element's atoms differ by 0.05 e or more.", "A Bader charge is not an oxidation state: in a salt it's usually smaller, and in an alloy it also counts how the atoms share the space.", "Our own script averages the atoms' charges, and gives any maximum of the density on a bond between two like atoms of a non-metal or metalloid to those atoms.", "Electrons between the atoms, as in an electride, count as an atom's unless the density has a maximum there.", "The values leave out spin–orbit coupling."], "values": {"mean_charges_e": {"Mg": 1.62, "Au": -2.15, "Al": 1.79}, "charges_of_unlike_sites_e": {"Au1": -1.84, "Au2": -2.46, "Al1": 1.83, "Al2": 1.77}, "mean_basin_volumes_Å3": {"Mg": 6.6, "Au": 31.0, "Al": 7.9}}, "structure": {"cell": {"a": 5.669, "b": 15.967, "c": 7.103}, "sites": [["Mg", "8f", 0, 0.0886, 0.3924], ["Au", "8e", 0.25, 0.4302, 0.25], ["Au", "8f", 0, 0.1694, 0.0359], ["Al", "4a", 0, 0, 0], ["Al", "8e", 0.25, 0.2616, 0.25]], "relaxed_in": "r²SCAN", "starting_structure": "a calculated one from the Alexandria database"}, "ground_state": {"method": "r²SCAN", "program": "our DFT code", "energy_above_hull_meV_per_atom": 64, "magnetic_order": "none"}, "run_times": {"this_property": ["Our DFT code, r²SCAN single point with Bader charges (18 atoms, 320 k-points): 20 s on 16 vCPUs (AMD EPYC)."]}}